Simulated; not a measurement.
{"material": "amorphous Sc₁O₁.₀₉N₀.₂₇ on SiGe", "family": "amorphous insulators on silicon, germanium and other cubic channels", "design": {"channel": "SiGe", "host": "Sc", "guest": null, "share": 0.3, "nitrogen": 0.2}, "what": "one periodic stack of amorphous Sc₁O₁.₀₉N₀.₂₇ and SiGe(001), with two interfaces", "formula": "Sc54Ge44N18O70Si44", "method": "A stack is periodic, with two abrupt interfaces on SiGe(001), and has no native oxide, interlayer, hydrogen or fixed charge. The insulator has just enough extra anions to take the electrons of the faces' cut bonds. The channel is an unstrained, ordered cell of eight atoms, and not a random alloy. The insulator was melted and quenched between the faces by the learned potential PET-MAD, with every mass set to 25 u, under restraints that keep the channel whole, its back bonds free of anions, the anions apart and the film unpolarised. Then r²SCAN relaxed it for up to about eight steps at one k-point, with the channel's inner planes held, and lined up the two sides by the potentials at their atoms. The insulator's edges are medians over 6 cells of the glass alone, which PET-MAD quenched and r²SCAN relaxed. They are from PBE0 with 1/ε∞ of exact exchange, in one snapshot of PET-MAD's zero-point and 300 K vibrations. The channel's edges are HSE06's at r²SCAN's lattice, with the valence edge raised as spin–orbit coupling raises r²SCAN's. The code is our DFT code, but for the channel's lattice and spin–orbit shift and the glass's ε∞, which are VASP's.", "check_against_measurements": {"summary": "This method failed its check, against internal photoemission from one group on 12 channels and photoemission from seven groups on silicon. Between channels, a change in the insulator's conduction edge over the channel's valence edge was 0.68 eV off (root mean square), where 0.5 was allowed and predicting no change gives 0.70. A change of insulator was 0.69 eV off for electrons, against 0.64, and 0.87 for holes, against 0.92. Without silica, both were about twice as far off as predicting no change. Against internal photoemission, the conduction edges of insulators other than silica lay 0.5 eV too low on silicon, on average, and 0.5 eV too high on germanium. Barriers for holes were 0.7 eV too high on average, and Al₂O₃'s and HfO₂'s on silicon 0.9 to 2.3 eV too high. Nine of the alloy channels weren't compared, SiGe among them. The channel's gap, which the barrier for electrons subtracts, is unchecked, as are the density, the permittivity and the bonds.", "properties": {}}, "caveats": ["The potential feels no long-range field, and it sets where the ions near the interface end up, and so the interface's dipole. Melting eight pairs again in r²SCAN moved their mean barriers by up to 0.7 eV, and the standard errors leave that out.", "A stack has a gap if r²SCAN gives it over 0.3 eV at its one k-point. The others are averaged in, and the mean is unsound if they are the majority.", "By our own rule, a cell is partly crystallised if its cations' strongest Bragg peak is over half a perfect crystal's. Glassy ones have 0.15 to 0.4 of it, and some lie between.", "The hybrid's gaps of these glasses can miss those of real films by about 2 eV either way. Silica's is 9.9 eV against a measured 8.9 (Afanas'ev and Stesmans, 2000)."], "this_stack": {"electron_barrier_ev": 1.782, "hole_barrier_ev": 1.598, "r2scan_gap_at_one_k_point_ev": 0.067}, "mean_of_all_stacks": {"electron_barrier_ev": 1.619, "hole_barrier_ev": 1.759, "percent_with_a_gap": 70.0}, "partly_crystallised": false, "strongest_bragg_peak_of_the_cations": 0.467, "mean_atom_of_the_channel_faces": {"bonds_to_insulator_anions": 1.875, "bonds_to_insulator_cations": 0.125, "bonds_along_the_face": 0.0, "share_with_under_four_bonds": 0.188}, "largest_force_left_ev_angstrom": 0.237, "quench_ps": 13.8, "structure_from_learned_potential": {"lattice_angstrom": [[11.106, 0.0, 0.0], [0.0, 11.106, 0.0], [0.0, 0.0, 31.644]], "sites_fractional": [["Si", 0.0146, 0.0026, 0.4365], ["Ge", 0.2086, 0.2225, 0.4433], ["Si", 0.0237, 0.5115, 0.4456], ["Ge", 0.2631, 0.6999, 0.4488], ["Si", 0.5276, 0.9922, 0.4369], ["Ge", 0.7037, 0.2258, 0.4466], ["Si", 0.5051, 0.4809, 0.4369], ["Ge", 0.791, 0.7731, 0.4459], ["Si", 0.1077, 0.3669, 0.3964], ["Ge", 0.3752, 0.1136, 0.4008], ["Si", 0.1343, 0.8618, 0.3994], ["Ge", 0.3833, 0.6083, 0.3932], ["Si", 0.6215, 0.3604, 0.3932], ["Ge", 0.8701, 0.1255, 0.3997], ["Si", 0.6379, 0.8647, 0.394], ["Ge", 0.8977, 0.6273, 0.398], ["Si", 0.9932, 0.2439, 0.3518], ["Ge", 0.2473, 0.9957, 0.3534], ["Si", 0.0094, 0.7521, 0.3517], ["Ge", 0.2402, 0.4923, 0.3519], ["Si", 0.4945, 0.2416, 0.3519], ["Ge", 0.7499, 0.002, 0.3515], ["Si", 0.5039, 0.7453, 0.3518], ["Ge", 0.7505, 0.5011, 0.3541], ["Si", 0.1223, 0.125, 0.3071], ["Ge", 0.3778, 0.375, 0.3071], ["Si", 0.1223, 0.625, 0.3071], ["Ge", 0.3778, 0.875, 0.3071], ["Si", 0.6223, 0.125, 0.3071], ["Ge", 0.8778, 0.375, 0.3071], ["Si", 0.6223, 0.625, 0.3071], ["Ge", 0.8778, 0.875, 0.3071], ["Si", 0.0027, 0.0, 0.2632], ["Ge", 0.2472, 0.25, 0.2632], ["Si", 0.0027, 0.5, 0.2632], ["Ge", 0.2472, 0.75, 0.2632], ["Si", 0.5027, 0.0, 0.2632], ["Ge", 0.7472, 0.25, 0.2632], ["Si", 0.5027, 0.5, 0.2632], ["Ge", 0.7472, 0.75, 0.2632], ["Si", 0.1223, 0.375, 0.2194], ["Ge", 0.3778, 0.125, 0.2194], ["Si", 0.1223, 0.875, 0.2194], ["Ge", 0.3778, 0.625, 0.2194], ["Si", 0.6223, 0.375, 0.2194], ["Ge", 0.8778, 0.125, 0.2194], ["Si", 0.6223, 0.875, 0.2194], ["Ge", 0.8778, 0.625, 0.2194], ["Si", 0.0027, 0.25, 0.1755], ["Ge", 0.2472, 0.0, 0.1755], ["Si", 0.0027, 0.75, 0.1755], ["Ge", 0.2472, 0.5, 0.1755], ["Si", 0.5027, 0.25, 0.1755], ["Ge", 0.7472, 0.0, 0.1755], ["Si", 0.5027, 0.75, 0.1755], ["Ge", 0.7472, 0.5, 0.1755], ["Si", 0.1223, 0.125, 0.1316], ["Ge", 0.3778, 0.375, 0.1316], ["Si", 0.1223, 0.625, 0.1316], ["Ge", 0.3778, 0.875, 0.1316], ["Si", 0.6223, 0.125, 0.1316], ["Ge", 0.8778, 0.375, 0.1316], ["Si", 0.6223, 0.625, 0.1316], ["Ge", 0.8778, 0.875, 0.1316], ["Si", 0.9981, 0.0109, 0.089], ["Ge", 0.2551, 0.2432, 0.0876], ["Si", 0.9938, 0.5108, 0.0878], ["Ge", 0.2409, 0.7595, 0.0861], ["Si", 0.5024, 0.0031, 0.0847], ["Ge", 0.7429, 0.256, 0.0855], ["Si", 0.4978, 0.508, 0.0893], ["Ge", 0.7452, 0.7491, 0.0853], ["Si", 0.1196, 0.3781, 0.0518], ["Ge", 0.3823, 0.1267, 0.0369], ["Si", 0.1241, 0.9031, 0.0444], ["Ge", 0.3873, 0.6451, 0.044], ["Si", 0.6114, 0.3881, 0.0444], ["Ge", 0.8857, 0.1394, 0.0423], ["Si", 0.6163, 0.8712, 0.0401], ["Ge", 0.8816, 0.6364, 0.0384], ["Si", 0.038, 0.2503, 1.0], ["Ge", 0.2398, 0.0172, 0.988], ["Si", 0.9865, 0.8039, 0.9994], ["Ge", 0.2717, 0.483, 0.0155], ["Si", 0.4686, 0.2993, 0.9965], ["Ge", 0.7677, 0.9917, 0.0037], ["Si", 0.5198, 0.7305, 0.9889], ["Ge", 0.7265, 0.5195, 0.9974], ["Sc", 0.7781, 0.6803, 0.7685], ["O", 0.1603, 0.5658, 0.4604], ["O", 0.8464, 0.1582, 0.8987], ["O", 0.5948, 0.1709, 0.6705], ["O", 0.3949, 0.4455, 0.56], ["Sc", 0.5072, 0.9848, 0.8204], ["N", 0.8081, 0.4276, 0.667], ["O", 0.6002, 0.53, 0.6303], ["N", 0.616, 0.3399, 0.8738], ["O", 0.8481, 0.7315, 0.7093], ["Sc", 0.0649, 0.9123, 0.8235], ["Sc", 0.2575, 0.9973, 0.7583], ["Sc", 0.7204, 0.4812, 0.8414], ["O", 0.7633, 0.0278, 0.6334], ["O", 0.85, 0.6006, 0.5754], ["N", 0.9363, 0.498, 0.4883], ["O", 0.0885, 0.7283, 0.5391], ["O", 0.3642, 0.6171, 0.8704], ["Sc", 0.0749, 0.2673, 0.5447], ["O", 0.1514, 0.4535, 0.5541], ["Sc", 0.1992, 0.3276, 0.9274], ["N", 0.8905, 0.4025, 0.8632], ["O", 0.1727, 0.0743, 0.8067], ["O", 0.2059, 0.9813, 0.6331], ["O", 0.9145, 0.8301, 0.7867], ["O", 0.5987, 0.5774, 0.4589], ["O", 0.0733, 0.3083, 0.8083], ["Sc", 0.948, 0.4711, 0.9184], ["O", 0.1463, 0.4079, 0.6504], ["O", 0.6593, 0.2551, 0.7818], ["Sc", 0.744, 0.3778, 0.7407], ["Sc", 0.5634, 0.3544, 0.6547], ["O", 0.3853, 0.3491, 0.6489], ["O", 0.9153, 0.3522, 0.5686], ["Sc", 0.0355, 0.1804, 0.7655], ["N", 0.8838, 0.8966, 0.9743], ["Sc", 0.7627, 0.1079, 0.7786], ["N", 0.3475, 0.386, 0.9791], ["O", 0.9599, 0.9173, 0.6656], ["O", 0.4277, 0.1424, 0.8353], ["O", 0.9348, 0.9036, 0.8726], ["Sc", 0.769, 0.4398, 0.5987], ["O", 0.7086, 0.8567, 0.896], ["N", 0.356, 0.7224, 0.6059], ["O", 0.3033, 0.4996, 0.727], ["Sc", 0.7755, 0.8551, 0.8346], ["Sc", 0.2619, 0.3829, 0.6034], ["Sc", 0.0294, 0.9067, 0.5298], ["Sc", 0.613, 0.1107, 0.6062], ["N", 0.6604, 0.2883, 0.5902], ["O", 0.8589, 0.2305, 0.7336], ["O", 0.0806, 0.7483, 0.9653], ["Sc", 0.9696, 0.2265, 0.8595], ["O", 0.4884, 0.9029, 0.478], ["Sc", 0.5448, 0.7309, 0.4953], ["O", 0.1609, 0.8386, 0.7758], ["O", 0.7634, 0.6702, 0.8391], ["Sc", 0.7833, 0.1505, 0.6816], ["N", 0.744, 0.7339, 0.498], ["O", 0.551, 0.2926, 0.9542], ["Sc", 0.2549, 0.4928, 0.848], ["N", 0.7138, 0.3144, 0.4962], ["Sc", 0.2628, 0.3453, 0.6994], ["N", 0.4722, 0.9934, 0.5931], ["Sc", 0.2841, 0.4695, 0.5065], ["Sc", 0.5184, 0.3009, 0.8204], ["O", 0.6953, 0.7703, 0.6348], ["Sc", 0.9325, 0.0198, 0.6111], ["Sc", 0.2637, 0.7661, 0.5496], ["O", 0.5636, 0.4971, 0.803], ["O", 0.9489, 0.9187, 0.4724], ["O", 0.3405, 0.3576, 0.8883], ["O", 0.6964, 0.0652, 0.5505], ["Sc", 0.767, 0.7566, 0.5654], ["O", 0.4286, 0.7761, 0.9527], ["Sc", 0.1345, 0.0985, 0.6773], ["Sc", 0.5421, 0.334, 0.5341], ["O", 0.0766, 0.0199, 0.7302], ["O", 0.9722, 0.1112, 0.5527], ["N", 0.4462, 0.9755, 0.7586], ["Sc", 0.2305, 0.6575, 0.7567], ["Sc", 0.3007, 0.0608, 0.5808], ["O", 0.2116, 0.9418, 0.5432], ["Sc", 0.4967, 0.4342, 0.9093], ["O", 0.9605, 0.1718, 0.6504], ["N", 0.6308, 0.636, 0.9723], ["Sc", 0.7898, 0.879, 0.6763], ["N", 0.8283, 0.5021, 0.7771], ["Sc", 0.0054, 0.562, 0.5441], ["O", 0.4452, 0.18, 0.5403], ["Sc", 0.2696, 0.8181, 0.6549], ["Sc", 0.4771, 0.5254, 0.7475], ["Sc", 0.8164, 0.9881, 0.9176], ["O", 0.9028, 0.8758, 0.5724], ["O", 0.1391, 0.5695, 0.804], ["O", 0.1629, 0.8175, 0.8728], ["O", 0.596, 0.5787, 0.8839], ["Sc", 0.2621, 0.2177, 0.8368], ["O", 0.8961, 0.6435, 0.9149], ["Sc", 0.5093, 0.803, 0.742], ["Sc", 0.7152, 0.2665, 0.9224], ["O", 0.4353, 0.4073, 0.4746], ["Sc", 0.5402, 0.0393, 0.5228], ["O", 0.7492, 0.0106, 0.7204], ["O", 0.2017, 0.2192, 0.5863], ["O", 0.34, 0.3621, 0.8081], ["O", 0.44, 0.8694, 0.6783], ["Sc", 0.5132, 0.675, 0.83], ["N", 0.3491, 0.6724, 0.4999], ["O", 0.139, 0.2094, 0.8856], ["O", 0.166, 0.7501, 0.7009], ["N", 0.296, 0.1332, 0.7072], ["O", 0.6194, 0.6499, 0.7225], ["O", 0.0188, 0.3402, 0.96], ["Sc", 0.7197, 0.6083, 0.673], ["O", 0.6305, 0.796, 0.7912], ["O", 0.1991, 0.2998, 0.4932], ["N", 0.6053, 0.101, 0.4619], ["Sc", 0.9846, 0.3459, 0.6688], ["O", 0.1457, 0.1631, 0.9827], ["O", 0.104, 0.1014, 0.4596], ["O", 0.7101, 0.0779, 0.9601], ["Sc", 0.7978, 0.2159, 0.5453], ["Sc", 0.5124, 0.8307, 0.6166], ["O", 0.9231, 0.1093, 0.8094], ["O", 0.6848, 0.0135, 0.8241], ["O", 0.4495, 0.8425, 0.8551], ["Sc", 0.019, 0.8407, 0.7261], ["Sc", 0.986, 0.4683, 0.8102], ["O", 0.632, 0.5063, 0.545], ["Sc", 0.3348, 0.7805, 0.8957], ["O", 0.5775, 0.4053, 0.7139], ["O", 0.572, 0.7472, 0.559], ["Sc", 0.4967, 0.5838, 0.5821], ["Sc", 0.0196, 0.7739, 0.9077], ["O", 0.7782, 0.4292, 0.9524], ["O", 0.0943, 0.2754, 0.7138], ["Sc", 0.4578, 0.0575, 0.6999], ["Sc", 0.7179, 0.6852, 0.9107], ["O", 0.1293, 0.4753, 0.8983], ["Sc", 0.7467, 0.513, 0.4958], ["N", 0.4051, 0.6848, 0.773]]}, "structure_after_r2scan": {"lattice_angstrom": [[11.106, 0.0, 0.0], [0.0, 11.106, 0.0], [0.0, 0.0, 31.644]], "sites_fractional": [["Si", 0.0081, 0.9944, 0.433], ["Ge", 0.2031, 0.2122, 0.4426], ["Si", 0.0222, 0.5076, 0.4435], ["Ge", 0.2613, 0.6951, 0.4477], ["Si", 0.5291, 0.9899, 0.4357], ["Ge", 0.7013, 0.2253, 0.4459], ["Si", 0.5055, 0.479, 0.4365], ["Ge", 0.7986, 0.7787, 0.4471], ["Si", 0.1083, 0.361, 0.396], ["Ge", 0.3738, 0.1103, 0.4011], ["Si", 0.1338, 0.8575, 0.3976], ["Ge", 0.3844, 0.6071, 0.3923], ["Si", 0.6211, 0.3592, 0.3923], ["Ge", 0.8682, 0.126, 0.3987], ["Si", 0.6417, 0.8638, 0.3935], ["Ge", 0.8972, 0.6282, 0.3979], ["Si", 0.9926, 0.2431, 0.351], ["Ge", 0.2467, 0.9945, 0.3528], ["Si", 0.0071, 0.7506, 0.3507], ["Ge", 0.2393, 0.4901, 0.3519], ["Si", 0.4928, 0.2404, 0.3518], ["Ge", 0.7495, 0.002, 0.3506], ["Si", 0.5052, 0.7456, 0.3518], ["Ge", 0.7499, 0.501, 0.3542], ["Si", 0.1223, 0.125, 0.3071], ["Ge", 0.3778, 0.375, 0.3071], ["Si", 0.1223, 0.625, 0.3071], ["Ge", 0.3778, 0.875, 0.3071], ["Si", 0.6223, 0.125, 0.3071], ["Ge", 0.8778, 0.375, 0.3071], ["Si", 0.6223, 0.625, 0.3071], ["Ge", 0.8778, 0.875, 0.3071], ["Si", 0.0027, 0.0, 0.2632], ["Ge", 0.2472, 0.25, 0.2632], ["Si", 0.0027, 0.5, 0.2632], ["Ge", 0.2472, 0.75, 0.2632], ["Si", 0.5027, 0.0, 0.2632], ["Ge", 0.7472, 0.25, 0.2632], ["Si", 0.5027, 0.5, 0.2632], ["Ge", 0.7472, 0.75, 0.2632], ["Si", 0.1223, 0.375, 0.2194], ["Ge", 0.3778, 0.125, 0.2194], ["Si", 0.1223, 0.875, 0.2194], ["Ge", 0.3778, 0.625, 0.2194], ["Si", 0.6223, 0.375, 0.2194], ["Ge", 0.8778, 0.125, 0.2194], ["Si", 0.6223, 0.875, 0.2194], ["Ge", 0.8778, 0.625, 0.2194], ["Si", 0.0027, 0.25, 0.1755], ["Ge", 0.2472, 0.0, 0.1755], ["Si", 0.0027, 0.75, 0.1755], ["Ge", 0.2472, 0.5, 0.1755], ["Si", 0.5027, 0.25, 0.1755], ["Ge", 0.7472, 0.0, 0.1755], ["Si", 0.5027, 0.75, 0.1755], ["Ge", 0.7472, 0.5, 0.1755], ["Si", 0.1223, 0.125, 0.1316], ["Ge", 0.3778, 0.375, 0.1316], ["Si", 0.1223, 0.625, 0.1316], ["Ge", 0.3778, 0.875, 0.1316], ["Si", 0.6223, 0.125, 0.1316], ["Ge", 0.8778, 0.375, 0.1316], ["Si", 0.6223, 0.625, 0.1316], ["Ge", 0.8778, 0.875, 0.1316], ["Si", 0.9944, 0.0137, 0.0893], ["Ge", 0.2521, 0.2457, 0.0878], ["Si", 0.9928, 0.5105, 0.0878], ["Ge", 0.2432, 0.7558, 0.0866], ["Si", 0.5045, 0.9996, 0.0848], ["Ge", 0.7412, 0.2566, 0.0858], ["Si", 0.4973, 0.5078, 0.089], ["Ge", 0.7441, 0.748, 0.0846], ["Si", 0.1136, 0.3756, 0.0507], ["Ge", 0.3925, 0.1349, 0.0389], ["Si", 0.1121, 0.8901, 0.047], ["Ge", 0.3853, 0.6407, 0.0423], ["Si", 0.6105, 0.3874, 0.0438], ["Ge", 0.8788, 0.1377, 0.0412], ["Si", 0.6142, 0.868, 0.0381], ["Ge", 0.8798, 0.6324, 0.0369], ["Si", 0.0318, 0.2456, 0.0001], ["Ge", 0.2305, 0.0246, 0.003], ["Si", 0.982, 0.7992, 0.9984], ["Ge", 0.2721, 0.4736, 0.0162], ["Si", 0.4703, 0.3013, 0.9954], ["Ge", 0.7652, 0.9877, 0.002], ["Si", 0.5181, 0.7247, 0.9874], ["Ge", 0.7247, 0.5147, 0.9962], ["Sc", 0.7732, 0.6682, 0.767], ["O", 0.1587, 0.5618, 0.4584], ["O", 0.843, 0.1485, 0.8968], ["O", 0.5952, 0.1619, 0.6683], ["O", 0.3899, 0.4405, 0.5584], ["Sc", 0.5072, 0.9681, 0.8198], ["N", 0.807, 0.4189, 0.6648], ["O", 0.5978, 0.5195, 0.6289], ["N", 0.6134, 0.3264, 0.8722], ["O", 0.8444, 0.7196, 0.7075], ["Sc", 0.0604, 0.9044, 0.822], ["Sc", 0.2553, 0.9828, 0.7571], ["Sc", 0.7186, 0.4678, 0.8398], ["O", 0.7615, 0.0158, 0.6313], ["O", 0.8425, 0.5886, 0.5689], ["N", 0.9362, 0.4954, 0.4864], ["O", 0.0851, 0.7247, 0.5359], ["O", 0.3653, 0.5978, 0.869], ["Sc", 0.0706, 0.259, 0.5443], ["O", 0.1478, 0.4465, 0.5524], ["Sc", 0.1962, 0.3169, 0.9258], ["N", 0.8878, 0.3922, 0.862], ["O", 0.1717, 0.0633, 0.8051], ["O", 0.2016, 0.9709, 0.6308], ["O", 0.9114, 0.8209, 0.785], ["O", 0.5992, 0.5736, 0.4589], ["O", 0.0684, 0.2974, 0.807], ["Sc", 0.9468, 0.4621, 0.917], ["O", 0.142, 0.3986, 0.6492], ["O", 0.6594, 0.2416, 0.78], ["Sc", 0.7423, 0.3646, 0.7395], ["Sc", 0.5598, 0.3451, 0.6534], ["O", 0.3818, 0.3396, 0.6471], ["O", 0.9121, 0.3401, 0.5671], ["Sc", 0.035, 0.169, 0.7644], ["N", 0.8818, 0.8926, 0.9729], ["Sc", 0.7625, 0.094, 0.7774], ["N", 0.3422, 0.3752, 0.9786], ["O", 0.9567, 0.9061, 0.6645], ["O", 0.4286, 0.1262, 0.8345], ["O", 0.9319, 0.8953, 0.871], ["Sc", 0.7674, 0.4303, 0.5977], ["O", 0.7073, 0.843, 0.8946], ["N", 0.3531, 0.7179, 0.604], ["O", 0.3011, 0.4887, 0.7258], ["Sc", 0.7748, 0.8417, 0.8335], ["Sc", 0.258, 0.3758, 0.6022], ["Sc", 0.0245, 0.9065, 0.5271], ["Sc", 0.612, 0.1026, 0.6048], ["N", 0.6578, 0.2799, 0.5879], ["O", 0.8594, 0.2182, 0.7316], ["O", 0.0803, 0.7482, 0.9649], ["Sc", 0.9677, 0.215, 0.8581], ["O", 0.4888, 0.8999, 0.4761], ["Sc", 0.5457, 0.7278, 0.4943], ["O", 0.1566, 0.8262, 0.7751], ["O", 0.759, 0.6573, 0.8368], ["Sc", 0.7811, 0.1366, 0.6805], ["N", 0.7417, 0.7337, 0.4974], ["O", 0.5506, 0.2904, 0.953], ["Sc", 0.2528, 0.4763, 0.8459], ["N", 0.7127, 0.3133, 0.495], ["Sc", 0.2606, 0.3359, 0.6979], ["N", 0.4699, 0.9859, 0.5893], ["Sc", 0.2801, 0.4624, 0.5054], ["Sc", 0.5174, 0.2847, 0.8185], ["O", 0.6948, 0.7586, 0.6325], ["Sc", 0.9323, 0.0078, 0.6106], ["Sc", 0.2584, 0.7628, 0.548], ["O", 0.5606, 0.4825, 0.8015], ["O", 0.9339, 0.9058, 0.4671], ["O", 0.337, 0.3414, 0.8868], ["O", 0.6933, 0.0585, 0.5487], ["Sc", 0.764, 0.7503, 0.5649], ["O", 0.427, 0.7656, 0.9505], ["Sc", 0.1332, 0.0885, 0.6764], ["Sc", 0.539, 0.33, 0.5328], ["O", 0.0764, 0.0074, 0.7286], ["O", 0.9721, 0.0986, 0.5498], ["N", 0.4442, 0.963, 0.7578], ["Sc", 0.2286, 0.6472, 0.7559], ["Sc", 0.2939, 0.0517, 0.5803], ["O", 0.2064, 0.9375, 0.5407], ["Sc", 0.494, 0.4241, 0.9063], ["O", 0.958, 0.1609, 0.6484], ["N", 0.63, 0.6315, 0.9711], ["Sc", 0.7865, 0.8665, 0.6748], ["N", 0.8267, 0.4901, 0.7752], ["Sc", 0.0051, 0.5589, 0.5419], ["O", 0.4432, 0.1769, 0.5375], ["Sc", 0.27, 0.8114, 0.6542], ["Sc", 0.4749, 0.5128, 0.7463], ["Sc", 0.8112, 0.979, 0.9156], ["O", 0.9024, 0.8672, 0.5701], ["O", 0.139, 0.5563, 0.8027], ["O", 0.1615, 0.8074, 0.8717], ["O", 0.5969, 0.5651, 0.8825], ["Sc", 0.2642, 0.2016, 0.837], ["O", 0.8981, 0.6356, 0.9126], ["Sc", 0.5087, 0.7907, 0.7408], ["Sc", 0.714, 0.2574, 0.9214], ["O", 0.4323, 0.4044, 0.4729], ["Sc", 0.5352, 0.0338, 0.5224], ["O", 0.743, 0.9979, 0.7188], ["O", 0.199, 0.2117, 0.5849], ["O", 0.3379, 0.3441, 0.8062], ["O", 0.4426, 0.8614, 0.6763], ["Sc", 0.5139, 0.6612, 0.8289], ["N", 0.3451, 0.6699, 0.4981], ["O", 0.1359, 0.1959, 0.8848], ["O", 0.1666, 0.7427, 0.6997], ["N", 0.2968, 0.1177, 0.705], ["O", 0.6176, 0.6379, 0.7218], ["O", 0.0168, 0.3281, 0.9582], ["Sc", 0.7181, 0.597, 0.6722], ["O", 0.6266, 0.7843, 0.7903], ["O", 0.1941, 0.2917, 0.4918], ["N", 0.6076, 0.0979, 0.4603], ["Sc", 0.9817, 0.3341, 0.6682], ["O", 0.1385, 0.1513, 0.9848], ["O", 0.098, 0.0887, 0.4584], ["O", 0.7061, 0.0721, 0.9581], ["Sc", 0.7941, 0.2083, 0.5433], ["Sc", 0.5104, 0.8245, 0.6145], ["O", 0.9241, 0.0944, 0.8077], ["O", 0.6849, 0.9998, 0.8225], ["O", 0.447, 0.8252, 0.8538], ["Sc", 0.0168, 0.829, 0.7252], ["Sc", 0.9842, 0.4578, 0.8093], ["O", 0.6249, 0.5006, 0.5439], ["Sc", 0.3324, 0.7608, 0.8935], ["O", 0.5758, 0.3937, 0.7123], ["O", 0.569, 0.7402, 0.5575], ["Sc", 0.4937, 0.5764, 0.5815], ["Sc", 0.018, 0.7692, 0.907], ["O", 0.7768, 0.4251, 0.9511], ["O", 0.0957, 0.2603, 0.7117], ["Sc", 0.4609, 0.0464, 0.7], ["Sc", 0.7178, 0.6722, 0.9097], ["O", 0.1273, 0.4623, 0.8959], ["Sc", 0.7479, 0.5122, 0.4976], ["N", 0.4036, 0.6733, 0.7718]]}, "definitions": "The barrier for holes is the channel's valence edge less the insulator's, and that for electrons is the insulator's conduction edge less the channel's. By our own rule, the glass's valence edge passes over one filled level for every 20 anions, which in oxides usually puts it 0.2 to 0.7 eV under the highest, and with nitrogen can put it further. Its conduction edge passes over up to as many empty levels that are spread over fewer than ten atoms.", "run_times": ["r²SCAN and HSE06 on the channel's crystal in our DFT code (8 atoms): 40 s on 16 vCPUs (AMD EPYC).", "melt, quench and vibrations of the glass with PET-MAD, 6 runs (111 atoms): 2,150 to 3,052 s each on 4 vCPUs (AMD EPYC).", "r²SCAN relaxation of the glass in our DFT code, 6 runs (111 atoms): 110 to 564 s each on 16 vCPUs (AMD EPYC).", "levels of the glass in our DFT code, once with HSE06 and twice with dielectric-dependent PBE0, 6 runs (111 atoms): 247 to 531 s each on 16 vCPUs (AMD EPYC).", "melt and quench of the insulator on the channel with PET-MAD, 10 runs (230 atoms): 503 to 1,784 s each on 16 vCPUs (AMD EPYC, Intel Xeon).", "r²SCAN relaxation of the stack in our DFT code, 10 runs (230 atoms): 162 to 500 s each on 16 vCPUs (AMD EPYC, Intel Xeon)."]}